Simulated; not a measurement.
{"formula": "CuInTe2", "space_group": "I-42d", "property": "point defect", "of": {"defect": "F on Te's site"}, "method": {"name": "HSE06 supercell at one k-point, with the atoms held where r²SCAN+rVV10 left them after a search in PBEsol, and corrected for its size", "program": "VASP 6.6.1, with our DFT code for the band gap and the permittivities, our DFT code for the step to the valence-band top, and pydefect 0.10.1 for the correction", "known_error": "Twenty donors' levels were 0.13 eV from measured ones on average, but the eight deeper than 0.1 eV were 0.3 off and the worst 1.2. Any check of this hybrid's levels against measurement, here or in the notes, used r²SCAN's step from the supercell's highest filled level to the valence-band top. None was repeated with the hybrid's own step, which is used here. That step is calculated in our DFT code, and is taken to be the same in VASP."}, "notes": ["Only the nearest neighbours are listed, so longer bonds may be left out.", "The remaining notes are on the crystal's structure and ground state.", "The ground state's two gaps alone don't show whether spin–orbit coupling has inverted the bands.", "r²SCAN+rVV10 puts Cu's and Ag's filled d levels too high, so such a compound's gap is typically 0.6 to 1.1 eV too narrow, and can close.", "With spin–orbit coupling a gap in r²SCAN+rVV10 is usually too narrow, unless the bands are inverted, so it needn't be nearer the real one than the gap without."], "caution": "Some of these results are doubtful; see the notes after them.", "structure": {"cell": {"a": 6.197, "c": 12.416}, "sites": [["Cu", "4a", 0, 0, 0], ["In", "4b", 0, 0, 0.5], ["Te", "8d", 0.2157, 0.25, 0.125]], "relaxed_in": "r²SCAN+rVV10", "starting_structure": "a measured one from the Crystallography Open Database"}, "values": {"host_band_gap_eV": 1.02, "stable_charges": [1, -1], "transition_levels": [{"charges": "+1/-1", "above_valence_band_eV": 0.72, "below_conduction_band_eV": 0.31}]}, "ground_state": {"method": "r²SCAN+rVV10", "program": "our DFT code", "energy_above_hull_meV_per_atom": 0, "magnetic_order": "none"}, "notes_on_the_results": {"notes": ["Charges from +1 to −3 were calculated, in a supercell of 48 atoms whose images lie 11.6 Å apart. There, at one mean-value k-point, away from Γ, VASP relaxed 19 defect structures with PBEsol, and then, with r²SCAN+rVV10, the best at each charge that the defect held. A relaxation stops, often at its first step in the second functional, once it is predicted to gain under 4 meV more in the first or 8 meV in the second, and that gain is counted. One that runs out of steps may have up to 50 meV left. The size correction (after Kumagai and Oba) uses a static permittivity of 12.0 to 12.4 by axis, from our DFT code's perturbation theory with r²SCAN. That functional gives this crystal a direct gap of only 0.48 eV, so the permittivity is a rough one, from a coarse k-mesh that avoids the points of high symmetry.", "VASP then ran HSE06 on six of the defect's structures and on the perfect cell, with the atoms held. Those are the states that were stable in r²SCAN or might become so, and the hybrid hasn't tested any other charge. The valence-band top is the perfect cell's highest level, moved by HSE06's own step from its k-point to the true top, and the gap of 1.0 eV is HSE06's by our DFT code. These values leave out spin–orbit coupling, which narrows the ground state's gap by 0.18 eV. The step from the perfect cell's highest filled level to the valence-band top is 0.42 eV, by two HSE06 runs in our DFT code on r²SCAN+rVV10's structures: the perfect supercell at its one k-point, and the crystal's own cell on a k-mesh. Having only one k-point shifts that level, usually downwards through the exact exchange, and counting the step from it cancels that error.", "As the Fermi level rises through the gap, the defect's charge goes from +1 to −1. (+1/−1) lies 0.72 eV above the valence-band top and 0.31 eV below the conduction-band bottom. It takes more than one electron at once (negative U), and there the charge 0 lies 0.15 eV higher.", "Counting from the valence-band top, the study from r²SCAN+rVV10's energies, in the same gap, has (+1/−1) at 0.60 eV.", "At a charge of +1, it has 2 In at 2.19 Å, where Te had 2 Cu at 2.57 Å and 2 In at 2.81 Å, and lies 1.1 Å off the site. At a charge of −1, it has 2 In at 2.14 to 2.49 Å and 1 Cu at 2.41 Å, where Te had 2 Cu at 2.57 Å and 2 In at 2.81 Å, and lies 1.1 Å off the site, and one In atom has moved 1.7 Å towards the defect's site.", "Not every starting structure settled in the search for a distortion that traps an electron at a charge of +1, so a lower state at a charge of 0 may have been missed."]}, "run_times": {"this_property": ["Our DFT code, r²SCAN single point, 2 runs (8 atoms): 7 s (36 k-points) and 10 s (144 k-points) on 4 vCPUs (AMD EPYC).", "Our DFT code, r²SCAN single point with band energies, 3 runs (8 atoms): from 9 s (75 k-points, bands at 4 k-points) to 18 s (5×5×5 k-mesh, bands at 61 k-points) on 4 vCPUs (AMD EPYC), summing to 38 s.", "Our DFT code, HSE06 single point with band energies (8 atoms, 75 k-points, bands at 1 k-point): 62 s on 16 vCPUs (AMD EPYC).", "Our DFT code, r²SCAN DFPT permittivity and Born charges with their ground state (8 atoms, 32 k-points): 6.4 min on 4 vCPUs (AMD EPYC).", "Our DFT code, r²SCAN DFPT Γ-point phonons with their ground state (8 atoms, 32 k-points): 18 min on 4 vCPUs (AMD EPYC).", "pydefect, finite-size charge corrections, 27 runs: 2 to 3 s each on 4 vCPUs (AMD EPYC), summing to 59 s.", "Our DFT code, HSE06 single point of the perfect supercell for the step to the valence-band top (48 atoms, 1 k-point): 49 s on 16 vCPUs (Intel Xeon).", "Our DFT code, HSE06 single point with band edges for the step to the valence-band top (8 atoms, 100 k-points): 18 s on 16 vCPUs (Intel Xeon).", "Its runs, timed or not, include those on the perfect crystal, and the semilocal search for the defect's structures."]}}